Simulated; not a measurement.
{"formula": "Fe3(H2)4(PO4)2", "space_group": "P-1", "property": "relaxed structure and formation energy", "method": {"name": "r²SCAN+rVV10", "program": "dft", "known_error": "On layered crystals in our tests, it missed measured formation enthalpies by 0.08 eV per atom and volumes by 1.9% on average. Its competing phases and elements may have used any of our builds. Put on one zero, their energies agreed within 0.13 meV per atom in nine of ten, but about one magnetic run in fifty ended in another state."}, "notes": ["The hull is built from a list of measured and predicted phases of these elements, in the same method. Most of those were relaxed by a learned potential and then loosely by DFT, which in a few left the potential's cell as it was.", "In our tests the cohesive energies of 22 transition metals missed by 0.4 eV per atom on average, and a compound carries its elements' errors in proportion.", "The formation energy leaves out zero-point energy, which matters with so much hydrogen.", "A label such as Fe1 counts that element's sites, in the structure's order.", "Without a U, r²SCAN+rVV10 can turn an insulating oxide or halide with moments into a metal.", "r²SCAN+rVV10 can give a metal moments that are too large, or that the real one lacks, and can choose the wrong order."], "caution": "Some of these results are doubtful; see the notes after them.", "structure": {"cell": {"a": 4.801, "b": 4.813, "c": 9.342, "alpha": 83.83, "beta": 78.21, "gamma": 62.19}, "sites": [["Fe", "1a", 0, 0, 0], ["Fe", "2i", 0.1484, 0.6465, 0.4998], ["H", "2i", 0.0654, 0.2588, 0.1359], ["H", "2i", 0.0739, 0.6174, 0.8993], ["H", "2i", 0.302, 0.6152, 0.1011], ["H", "2i", 0.3415, 0.7383, 0.1244], ["P", "2i", 0.4119, 0.0095, 0.6883], ["O", "2i", 0.1375, 0.0015, 0.6293], ["O", "2i", 0.2702, 0.2885, 0.3555], ["O", "2i", 0.3355, 0.0198, 0.8569], ["O", "2i", 0.445, 0.3074, 0.6297]], "relaxed_in": "r²SCAN+rVV10", "before_relaxation": {"source": "a calculated one from the Alexandria database", "space_group": "C2/m", "cell": {"a": 10.363, "b": 12.252, "c": 4.902, "beta": 105.83}, "sites": [["Fe", "2a", 0, 0, 0], ["Fe", "4g", 0, 0.4074, 0], ["H", "8j", 0.0379, 0.1929, 0.0115], ["H", "8j", 0.1091, 0.0311, 0.7233], ["P", "4i", 0.3194, 0, 0.3411], ["O", "4i", 0.1639, 0, 0.2857], ["O", "4i", 0.3757, 0, 0.6723], ["O", "8j", 0.1375, 0.3945, 0.7863]]}}, "values": {"formation_energy_eV_per_atom": -1.208, "energy_above_hull_meV_per_atom": 85, "cohesive_energy_eV_per_atom": 4.22, "band_gap_eV": 0.0, "states_at_fermi_level_per_eV_per_atom": 0.16, "unenhanced_sommerfeld_coefficient_mJ_per_K2_per_mol_of_atoms": 0.37, "density_g_per_cm3": 3.25, "volume_Å3_per_atom": 8.9, "magnetic_order": "ferrimagnetic", "kind_of_order_is_decided_in_this_method": false, "net_moment_μB_per_formula_unit": 4.19, "dimensions_of_bonding": 3, "is_polar": false, "nearest_neighbours_Å": {"H–H": 0.76, "P–O": 1.54, "Fe–O": 1.9}, "neighbours": {"Fe1": "2 O at 1.90 Å (O–Fe–O 180°) and 8 H (2 at 2.01, 4 at 2.03 and 2 at 2.04 Å)", "Fe2": "6 O (2 at 2.07, 2 at 2.09 and 2 at 2.17 Å) and 1 Fe at 2.43 Å [FeO₆ octahedron, angles 82 to 109°]", "H1, H2, H3 and H4": "1 H at 0.76 to 0.77 Å and 1 Fe at 2.01 to 2.04 Å", "P": "4 O (2 at 1.54 and 2 at 1.55 Å)", "O1, O2 and O4": "1 P at 1.54 to 1.55 Å and 2 Fe at 2.07 to 2.17 Å", "O3": "1 P at 1.54 Å and 1 Fe at 1.90 Å (P–O–Fe 134°)"}, "lowest_mixture_of_other_formulas": [{"formula": "Fe3(PO4)2·8H2O", "space_group": "C2/m", "share_of_atoms": 0.881, "formation_energy_eV_per_atom": -1.414, "structure_is_from": "the Materials Project"}, {"formula": "FeP", "space_group": "Pnma", "share_of_atoms": 0.071, "formation_energy_eV_per_atom": -0.48, "structure_is_from": "the Materials Project"}, {"formula": "Fe3P", "space_group": "I-4", "share_of_atoms": 0.048, "formation_energy_eV_per_atom": -0.28, "structure_is_from": "the Materials Project"}], "energy_above_that_mixture_meV_per_atom": 85}, "notes_on_the_results": {"notes": ["DFT reaches this structure both by itself and after a learned potential has taken the relaxation's first steps. No distortion of lower symmetry was looked for, except any that an order of spins or orbitals brings, so the crystal may be unstable against one.", "The states at the Fermi level are averaged over about 0.1 eV. Its bands overlap so little that this average may be what gives it most of them, so they and the Sommerfeld coefficient are only rough.", "The crystal's relaxation began in space group C2/m with 21 atoms in the primitive cell, and didn't keep that symmetry.", "Through its 8 H and 2 O, Fe1 shares corners with 2 P. Through its 6 O, Fe2 shares edges with 3 Fe, and corners with 6 P. Through its 4 O, P shares corners with 7 Fe.", "The formation energy is relative to ferromagnetic bcc Fe, H₂ molecules, black P (measured enthalpies usually start from red P or else from white P, which lies higher) and O₂ molecules.", "No other structure of this formula was found to lie lower.", "The magnetic order is undecided, since the lowest states are too close to rank with confidence.", "Against the structure on which the magnetic orders were first compared, the lowest one's relaxation strains the crystal by up to 55.1% and shifts atoms by up to 1.70 Å.", "It has no gap, as the valence and conduction bands overlap, by at least 0.16 eV."]}, "run_times": {"relaxation_and_ground_state": ["The learned potential PET-OMat, first guess at the structure, which DFT may not use (21 atoms): 14 s on 4 vCPUs (AMD EPYC).", "r²SCAN+rVV10 single point, 6 runs (spin-polarised): from 40 s (21 atoms, 144 k-points, light settings) to 55 s (42 atoms, 54 k-points, light settings) on 16 vCPUs (Intel Xeon), summing to 4.7 min.", "r²SCAN+rVV10 relaxation, 24 runs (spin-polarised): from 7 s (21 atoms, 36 k-points, 2 steps) to 6.4 min (42 atoms, 96 k-points, 31 steps) on 16 vCPUs, summing to 38 min.", "r²SCAN+rVV10 single point, 44 runs: from 9 s (21 atoms, 72 k-points, spin-polarised, light settings) to 3.5 min (42 atoms, 240 k-points, spin-polarised) on 16 vCPUs (Intel Xeon), summing to 26 min.", "r²SCAN+rVV10 relaxation, with its SCF unconverged (21 atoms, 144 k-points, spin-polarised, 2 steps): 4.2 min on 16 vCPUs (Intel Xeon).", "r²SCAN+rVV10 relaxation, unconverged (21 atoms, 144 k-points, spin-polarised, 30 steps): 21 min on 32 vCPUs (Intel Xeon).", "r²SCAN+rVV10 single point with band energies, 4 runs (21 atoms, 500 k-points, spin-polarised): from 51 s (bands at 29 k-points) to 83 s (bands at 622 k-points) on 16 vCPUs (Intel Xeon), summing to 4.0 min.", "Together these used 32 vCPU-hours."]}}